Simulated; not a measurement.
{"formula": "YSc4In5", "space_group": "P4/mmm", "property": "magnetic ground state among collinear orders", "method": {"name": "r²SCAN", "program": "dft", "known_error": "On metals with no moment on V to Ni or in an f shell in our tests, it told rightly whether a magnet has a net moment or is an antiferromagnet in 4 of 7, gave moments to 7 of 18 that have no magnetic order, and made weak magnets' moments several times too large. Its competing phases and elements may have used any of our builds. Put on one zero, their energies agreed within 0.13 meV per atom in nine of ten, but about one magnetic run in fifty ended in another state."}, "notes": ["The moments are spins alone, and a site's is that within a sphere whose radius is about 0.4 of its atom's shortest bond.", "A label such as Sc1 counts that element's sites, in the structure's order.", "r²SCAN can give a metal moments that are too large, or that the real one lacks, and can choose the wrong order."], "caution": "Some of these results are doubtful; see the notes after them.", "values": {"magnetic_order": "antiferromagnetic", "kind_of_order_is_decided_in_this_method": false, "net_moment_μB_per_formula_unit": 0.0, "site_moments_μB": {"Y": [0.29, -0.29], "Sc1": [0.34, -0.34], "Sc2": [0.36, -0.36]}, "list_of_orders": [{"order": "the ground state's order (spins opposed in all of the Sc1–Sc2 pairs at 4.30 Å, all of the Sc2–Sc2 pairs at 4.30 Å and all of the Sc1–Y pairs at 4.51 Å)", "energy_meV_per_magnetic_atom": -5.1}, {"order": "spins opposed in all of the Sc1–Sc2 pairs at 4.30 Å, all of the Sc2–Sc2 pairs at 4.30 Å and half of the Sc1–Y pairs at 4.51 Å", "energy_meV_per_magnetic_atom": -4.8}, {"order": "spins opposed in all of the Sc1–Sc2 pairs at 4.30 Å, none of the Sc2–Sc2 pairs at 4.30 Å and all of the Sc1–Y pairs at 4.51 Å", "energy_meV_per_magnetic_atom": -4.7}, {"order": "Sc opposed to Y (spins opposed in none of the Sc1–Sc2 pairs at 4.30 Å, none of the Sc2–Sc2 pairs at 4.30 Å and all of the Sc1–Y pairs at 4.51 Å)", "energy_meV_per_magnetic_atom": -1.5}, {"order": "parallel spins", "energy_meV_per_magnetic_atom": 0}]}, "structure": {"cell": {"a": 3.261, "c": 21.684}, "sites": [["Y", "1a", 0, 0, 0], ["Sc", "2g", 0, 0, 0.2055], ["Sc", "2g", 0, 0, 0.4018], ["In", "1d", 0.5, 0.5, 0.5], ["In", "2h", 0.5, 0.5, 0.1077], ["In", "2h", 0.5, 0.5, 0.3036]], "relaxed_in": "r²SCAN", "starting_structure": "a calculated one from the Alexandria database"}, "ground_state": {"method": "r²SCAN", "program": "dft", "energy_above_hull_meV_per_atom": 15}, "notes_on_the_results": {"notes": ["By their coarse meshes of k-points, the list's energies can be several meV off.", "The magnetic order is undecided, since the lowest states are too close to rank with confidence. One of them has a net moment of 0.4 μB per formula unit, and the values are for another. Spins are parallel out to 3.26 Å, and opposed in all of the Sc1–Sc2 pairs at 4.26 Å and in all of the Sc2–Sc2 pairs at 4.26 Å. The spins form alternating (001) layers, 4.3 to 4.5 Å apart.", "This is the lowest state found from 31 collinear starts. The list's distances and energies, per Y or Sc atom, are from rougher runs with fewer k-points, on the structure relaxed from parallel spins. With the two compared states relaxed and with the full k-points, this state lies 5.7 meV per Y or Sc atom below parallel spins. The list leaves out further states, from −4.4 up."]}}